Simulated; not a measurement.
{"formula": "GdTbZn2As2O2", "space_group": "P4mm", "property": "refractive index and optical absorption", "method": {"name": "r²SCAN by independent particles, moved to HSE06's gap, without excitons, local fields, phonons or spin–orbit coupling", "program": "our DFT code", "known_error": "We have no test on magnets or with 4f electrons held in the core, and in our tests on 54 other crystals with direct gaps over 1.2 eV, it missed the refractive index measured below the gap by 3% on average."}, "notes": ["In a magnet one shift for all transitions is crude, and those within an ion's own shell, which colour many such crystals, are missing. The 4f electrons of Tb are held in the core, so every transition from or to them is missing, and the real crystal can absorb light below these onsets. r²SCAN misplaces the f levels of Gd, so the transitions from or to them are unreliable.", "Spin–orbit coupling, which is left out, may lower the onsets.", "The onsets share the error of HSE06's gap. In our tests on six semiconductors with 4f electrons in the core, HSE06's gap was narrower than the measured one, mostly an edge of absorption, by 0.35 eV on average and by up to 0.6.", "The remaining notes are on the crystal's structure and ground state.", "Tb is calculated as trivalent, with its 4f electrons held in the core, so their moment and levels are left out. Its PAW file is pslibrary's, regenerated with an added f projector that was set by agreement with VASP.", "Tb's filled 4f level can really lie above the anions' bands, and narrow the gap greatly.", "The gap in r²SCAN is typically 20 to 30% too narrow, by our tests.", "r²SCAN can choose the wrong magnetic order, or give one to a crystal that really has none."], "caution": "Some of these results are doubtful; see the notes after them.", "values": {"refractive_index_at_long_wavelengths": 3.02, "electronic_permittivity": 9.1, "refractive_index_at_589_nm": 3.4, "refractive_index_at_589_nm_by_polarisation": {"across c": 3.51, "along c": 3.18}, "birefringence_at_long_wavelengths": 0.171, "birefringence_at_589_nm": 0.328, "abbe_number": null, "onset_of_direct_absorption_at_1_per_μm_eV": 2.35, "onset_above_band_gap_eV": 0.59, "onset_of_direct_absorption_at_10_per_μm_eV": 3.03, "direct_absorption_at_589_nm_per_μm": 0.2, "efficiency_of_an_ideal_solar_cell_0.5_μm_thick_by_direct_absorption_percent": 13.2}, "structure": {"cell": {"a": 3.955, "c": 8.902}, "sites": [["Gd", "1a", 0, 0, 0], ["Tb", "1b", 0.5, 0.5, 0.2497], ["Zn", "2c", 0.5, 0, 0.6255], ["As", "1a", 0, 0, 0.4466], ["As", "1b", 0.5, 0.5, 0.8045], ["O", "2c", 0.5, 0, 0.1274]], "relaxed_in": "r²SCAN", "starting_structure": "a calculated one from the Open Quantum Materials Database"}, "ground_state": {"method": "r²SCAN", "program": "our DFT code", "energy_above_hull_meV_per_atom": 0, "magnetic_order_without_the_4f_moments_of_Tb": "antiferromagnetic"}, "notes_on_the_results": {"notes": ["Every transition is moved up by 0.29 eV, which makes the least direct gap 1.76 eV, as in HSE06. That is also its band gap.", "The transition across r²SCAN's least direct gap is weak: its Kane energy 2|p|²/m is 0.02 eV, as a mean over polarisations (0.03 across c and 0.00 along c). That is summed over the 2 transitions within about 0.03 eV of the lowest. The first transition at that point whose mean Kane energy is 1 eV or more lies 0.73 eV higher.", "Direct absorption that is under 1 per μm, but can still matter in a thick piece, begins at the least direct gap of 1.76 eV.", "Some polarisation reaches 1 per μm at 2.28 eV, and at 2.60 eV all of them do, a spread of 0.32 eV. By axis, it is first reached at 2.28 eV across c and 2.60 eV along c.", "Up to 9 eV, the mean ε₂, smoothed by 0.1 eV, has a peak of 20 at 4.6 eV.", "Light of 589 nm lies above the direct gap, so the index there is the real part of a complex one, which we haven't tested and which can change fast with the wavelength. The mean index rises by 0.4100 from 656 to 486 nm, for an Abbe number of 5.9, which doesn't count, since the crystal absorbs at or near those wavelengths.", "The mean indices, the absorption, its onsets and the efficiency are from n and k averaged over the three principal polarisations, whose permittivities are the eigenvalues of the complex tensor. The electronic permittivity is the mean of those eigenvalues in the static limit, and so needn't be the mean index squared. At 589 nm the three polarisations have indices of 3.18, 3.51 and 3.51, and coefficients 4πk/λ of 0.01, 0.30 and 0.30 per μm. Where the polarisations differ much, a real film or powder can be far from their mean, depending on its grains' size and orientation.", "Sunlight (AM1.5G) offers 20.8 mA/cm² above the band gap of 1.76 eV, of which a film 500 nm thick on a mirror, with no reflection at its front, absorbs 9.9. With only the radiative loss of a perfect absorber with that gap, a film's efficiency would be 13.2%."]}, "run_times": {"this_property": ["Our DFT code, HSE06 single point with band energies (16 atoms, 32 k-points, bands at 1 k-point, spin-polarised): 3.8 min on 16 vCPUs (Intel Xeon).", "Our DFT code, PBEsol+U single point (16 atoms, 8 k-points, spin-polarised): 15 s on 4 vCPUs (Intel Xeon).", "Our DFT code, HSE06 single point (16 atoms, 32 k-points, spin-polarised): 2.2 min on 16 vCPUs (Intel Xeon).", "Our DFT code, r²SCAN single point with independent-particle optics (16 atoms, 150 k-points, 75-point k-mesh for the optics, 185 bands, k·p interpolation between the k-points, spin-polarised): 8.2 min on 4 vCPUs (Intel Xeon).", "Our DFT code, r²SCAN single point with independent-particle optics (16 atoms, 150 k-points, 1 k-point for the optics, 56 empty bands, spin-polarised): 3.8 min on 4 vCPUs (Intel Xeon).", "Together these used 2.4 vCPU-hours."]}}